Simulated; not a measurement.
{"formula": "SrSnS2", "space_group": "P2_1/c", "property": "Mössbauer parameters", "of": {"nucleus": "119Sn"}, "method": {"name": "r²SCAN+rVV10", "program": "dft", "known_error": "In our tests its isomer shifts missed 27 measured ones by 0.12 mm/s on average, and its splittings were typically a quarter off, and too large for tin(II)."}, "notes": ["The parameters are for atoms at rest. Velocities are for the γ ray of 23.87 keV. The splitting has the sign of eQVzz, for the excited level's tabulated quadrupole moment Q of −132 mb (Stone, IAEA, INDC(NDS)-0833, 2021).", "The isomer shift is against CaSnO₃ or SnO₂, from the density at the nucleus by a straight line that is fitted to the measured shifts of 27 sites. How well it ranks similar crystals hasn't been tested.", "Spin–orbit coupling is left out, which can move the gradients at and beside Sn. In our tests it moved some heavy elements' by next to nothing, and Bi's in Bi₂Se₃ by over half.", "The remaining notes are on the crystal's structure and ground state.", "The gap in r²SCAN+rVV10 is typically 20 to 30% too narrow, by our tests."], "structure": {"cell": {"a": 5.94, "b": 11.751, "c": 5.986, "beta": 95.4}, "sites": [["Sr", "4e", 0.0451, 0.1226, 0.2617], ["Sn", "4e", 0.4688, 0.6265, 0.7041], ["S", "4e", 0.097, 0.1236, 0.7663], ["S", "4e", 0.4479, 0.6543, 0.1357]], "relaxed_in": "r²SCAN+rVV10", "starting_structure": "a calculated one from the Open Quantum Materials Database"}, "values": {"sites": {"Sn": {"isomer_shift_mm_per_s": 3.07, "quadrupole_splitting_mm_per_s": 1.32, "Vzz_1e21_V_per_m2": -15.8, "asymmetry": 0.25, "Vzz_axis": "at 49° to its shortest bond (to S)"}}}, "ground_state": {"method": "r²SCAN+rVV10", "program": "dft", "energy_above_hull_meV_per_atom": 0, "magnetic_order": "none"}, "notes_on_the_results": {"notes": ["By Löwdin's projections, Sn's valence shell holds 1.67 s and 1.84 p electrons, of which the p orbital along the axis of Vzz holds 0.75 electrons, and the two across it 0.54 each on average. These counts move charge from anions to cations, so they compare only between sites with like neighbours, and to about 0.03 electron. In our tests such counts followed large changes of a gradient, but not always those of about 10%. In a few test crystals an s electron was worth about +3.6 mm/s of shift, and a p electron −0.4."]}, "run_times": {"this_property": ["r²SCAN+rVV10 single point with electric field gradients (16 atoms, 100 k-points): 12 s on 16 vCPUs (AMD EPYC).", "r²SCAN+rVV10 single point (16 atoms, 100 k-points): 15 s on 16 vCPUs (AMD EPYC).", "Together these used 7.2 vCPU-minutes."]}}